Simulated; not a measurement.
{"formula": "Ag2TeO4", "space_group": "C2/c", "property": "effective masses", "method": {"name": "r²SCAN without spin–orbit coupling or phonons, as the bare bands' conductivity masses, averaged over each edge's carriers at 300 K", "program": "The DFT code and BoltzTraP2 26.3.1"}, "notes": ["A carrier's mass is the harmonic mean over directions.", "The distance to the next band is the least at one k-point, among the states within 0.1 eV of the edge.", "Spin–orbit coupling on its heavy atoms can change the masses markedly.", "The remaining notes are on the crystal's structure and ground state.", "r²SCAN puts Cu's and Ag's filled d levels too high, so such a compound's gap is typically 0.8 to 1.5 eV too narrow, and can close."], "caution": "Some of these results are doubtful; see the notes after them.", "structure": {"cell": {"a": 8.994, "b": 9.294, "c": 13.72, "beta": 90.92}, "sites": [["Ag", "4e", 0, 0.0404, 0.25], ["Ag", "4e", 0, 0.7194, 0.25], ["Ag", "8f", 0.1335, 0.3522, 0.5679], ["Ag", "8f", 0.1774, 0.4399, 0.3252], ["Te", "4a", 0, 0, 0], ["Te", "8f", 0.2064, 0.2932, 0.1042], ["O", "8f", 0.0423, 0.1548, 0.0961], ["O", "8f", 0.0842, 0.4396, 0.1504], ["O", "8f", 0.1213, 0.0756, 0.8927], ["O", "8f", 0.1604, 0.1125, 0.5469], ["O", "8f", 0.1645, 0.3454, 0.9665], ["O", "8f", 0.2363, 0.2862, 0.7749]], "relaxed_in": "r²SCAN", "starting_structure": "a calculated one from the Materials Project"}, "values": {"electron_mass_mₑ": 0.35, "electron_masses_by_direction_mₑ": {"at 6° from a": 0.31, "at 6° from the normal to the ab plane": 0.37, "along b": 0.39}, "electron_density_of_states_mass_mₑ": 0.35, "effective_density_of_conduction_states_at_300_K_per_cm3": 5.2e+18, "conduction_bottom_at": "Γ", "distance_to_the_next_conduction_band_eV": 0.95, "hole_mass_mₑ": 5.3, "hole_masses_by_direction_mₑ": {"along b": 4.0, "at 24° from [10−1]": 4.5, "along [101]": 11}, "hole_density_of_states_mass_mₑ": 9.0, "effective_density_of_valence_states_at_300_K_per_cm3": 6.8e+20, "valence_top_at": "Γ", "distance_to_the_next_valence_band_eV": 0.0}, "ground_state": {"method": "r²SCAN", "program": "dft", "energy_above_hull_meV_per_atom": 0, "magnetic_order": "none"}, "notes_on_the_results": {"notes": ["The gap of these bands, 0.27 eV, is well under HSE06's with spin–orbit coupling, 1.23, so their edges may be other states than the real ones, or have other shapes.", "The remaining notes are on the crystal's structure and ground state.", "The ground state's band edges weren't searched for again with spin–orbit coupling, so its gap with that may be too wide."], "on_the_method": {"known_error": "We have no test on bands as narrow as its holes', whose masses depend strongly on the functional, and whose real carriers often hop as small polarons."}}, "run_times": {"this_property": ["r²SCAN single point with band energies, 7 runs (42 atoms, 48 k-points): from 17 s (bands at 1 k-point) to 2.5 min (bands at 320 k-points) on 16 vCPUs (AMD EPYC), summing to 10 min.", "BoltzTraP2, band interpolation and Boltzmann transport (42 atoms, 10 bands, 582 irreducible k-points): 22 s on 4 vCPUs (Intel Xeon).", "Together these used 2.8 vCPU-hours."]}}